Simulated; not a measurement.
{"formula": "SrCaSi", "space_group": "Pnma", "property": "surface energy and band edges", "of": {"face": "(1 0 0)", "termination": "Sr, with Ca at 1.02 Å beneath it as cut"}, "method": {"name": "r²SCAN on a slab, with HSE06 for the band edges that are marked so", "program": "dft", "known_error": "In our tests on ten faces, ionisation energies were on average 0.4 eV off in HSE06 and 0.8 in r²SCAN, and up to 1.1 and 1.7 too low (MgO), and seven faces' affinities 0.3 and 0.4 eV off on average, and up to 0.9 and 1.2; the surface energy is untested."}, "notes": ["The slab is bare and stoichiometric. A learned potential (PET-OMat) chose its cut and starting positions, from which r²SCAN relaxed it, with its middle held. A reconstruction may have been missed."], "values": {"surface_energy_J_per_m2": 0.69, "ionisation_energy_eV": 2.25, "electron_affinity_eV": 1.56, "ionisation_energy_hse06_eV": 2.34, "electron_affinity_hse06_eV": 1.48, "gap_at_face_eV": 0.69, "tensile_surface_stress_averaged_over_directions_N_per_m": 1.0, "outer_atoms_move_out_from_slab_middle_A": {"Sr": -0.28}}, "structure": {"cell": {"a": 8.098, "b": 4.933, "c": 9.097}, "sites": [["Sr", "4c", 0.0222, 0.25, 0.1794], ["Ca", "4c", 0.1475, 0.25, 0.5744], ["Si", "4c", 0.2681, 0.25, 0.895]], "relaxed_in": "r²SCAN", "starting_structure": "a measured one from the Crystallography Open Database", "slab": {"atoms": 36, "thickness_A": 24.3, "surface_cell": {"a": 4.93, "b": 9.1, "gamma": 90.0}}}, "ground_state": {"method": "r²SCAN", "program": "dft", "energy_above_hull_meV_per_atom": 0, "magnetic_order": "none"}, "notes_on_the_results": {"notes": ["The cut breaks 13.4 Sr–Ca (3.60 to 3.81 Å), 8.9 Sr–Si (3.47 Å), 4.5 Ca–Ca (3.69 Å), 4.5 Ca–Si (3.09 Å) and 4.5 Sr–Sr (4.11 Å) bonds per nm², for the two new faces together.", "The Sr–Ca, Ca–Ca and Sr–Sr pairs were taken for bonds by their distances alone. Here those atoms are at most weakly bonded to each other, so those pairs are better read as contacts.", "The remaining notes are on the crystal's structure and ground state.", "At its size, the gap in r²SCAN is typically 20 to 40% too narrow, by our tests, and can be under half the real one."]}, "run_times": {"this_property": ["The learned potential PET-OMat, first guess at the structure, which DFT may not use (12 atoms): 8 s on 4 vCPUs (AMD EPYC).", "The learned potential PET-OMat, screening and relaxations of candidate slabs, 3 runs (at most 128 atoms): from 27 s (1 face) to 3.5 min (13 faces) on 16 vCPUs, summing to 4.8 min.", "r²SCAN relaxation in a fixed cell, 6 runs (cell with vacuum): from 16 s (24 atoms, 15 k-points, 6 steps) to 35 s (36 atoms, 15 k-points, 4 steps) on 16 vCPUs (AMD EPYC), summing to 2.3 min.", "r²SCAN single point, 7 runs: from 11 s (12 atoms, 120 k-points) to 50 s (24 atoms, 24 k-points, cell with vacuum) on 4 vCPUs (AMD EPYC), summing to 2.9 min.", "r²SCAN single point, 5 runs (cell with vacuum): from 12 s (24 atoms, 18 k-points) to 40 s (36 atoms, 24 k-points) on 16 vCPUs (AMD EPYC), summing to 2.0 min.", "r²SCAN single point with band energies, 3 runs (36 atoms, cell with vacuum): from 42 s (24 k-points, bands at 18 k-points) to 86 s (24 k-points, bands at 22 k-points) on 16 vCPUs (AMD EPYC), summing to 2.8 min.", "r²SCAN single point with band energies, 2 runs (12 atoms, 54 k-points, bands at 1 k-point): 8 to 9 s each on 4 vCPUs (AMD EPYC).", "HSE06 single point with band energies (12 atoms, 54 k-points, bands at 3 k-points): 30 s on 16 vCPUs (AMD EPYC).", "HSE06 single point, 3 runs (24 atoms, 8 k-points, cell with vacuum): 5.3 to 8.0 min each on 16 vCPUs (AMD EPYC), summing to 19 min.", "Together these used 8.6 vCPU-hours.", "These runs were for 3 cuts of its faces together."]}}